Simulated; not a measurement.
{"formula": "Li2BaP2O7", "space_group": "C2/c", "property": "relaxed structure and formation energy", "method": {"name": "r²SCAN", "program": "dft", "known_error": "On oxides and halides in our tests, it missed measured formation enthalpies by 0.07 eV per atom and volumes by 1% on average. Its competing phases and elements may have used one too. Put on one zero, their energies agreed within 0.13 meV per atom in nine of ten, but about one magnetic run in fifty ended in another state."}, "notes": ["A learned potential took the relaxation's first steps, and DFT finished it. No distortion of lower symmetry was looked for, except any that an order of spins or orbitals brings, so the crystal may be unstable against one.", "The hull is built from a list of measured and predicted phases of these elements, in the same method. Most of those were relaxed by a learned potential and then loosely by DFT, which in a few left the potential's cell as it was.", "A label such as Li1 counts that element's sites, in the structure's order.", "The formation energy is relative to bcc Li, bcc Ba, black P (measured enthalpies usually start from red P or else from white P, which lies higher) and O₂ molecules.", "Our list of phases has no other structure of this formula, so none was compared.", "The gap in r²SCAN is typically 20 to 30% too narrow, by our tests."], "values": {"formation_energy_eV_per_atom": -2.766, "energy_above_hull_meV_per_atom": 0, "cohesive_energy_eV_per_atom": 5.42, "band_gap_eV": 6.32, "gap_is_direct": false, "least_direct_gap_eV": 6.45, "density_g_per_cm3": 3.62, "volume_Å3_per_atom": 12.42, "magnetic_order": "none", "dimensions_of_bonding": 3, "is_polar": false, "nearest_neighbours_Å": {"P–O": 1.52, "Li–O": 1.94, "Ba–O": 2.69}, "neighbours": {"Li1": "6 O (2 at 2.03, 2 at 2.08 and 2 at 2.58 Å)", "Li2": "4 O (2 at 1.94 and 2 at 1.95 Å) [LiO₄ tetrahedron, angles 105 to 113°]", "Li3": "5 O (4 at 1.94 to 2.08 and 1 at 2.35 Å)", "Ba": "9 O at 2.69 to 3.08 Å [1 more O at 3.49 Å]", "P1 and P2": "4 O at 1.52 to 1.65 Å", "O1 and O2": "1 P at 1.52 Å, 2 Li at 1.94 to 2.08 Å and 1 Ba at 2.91 to 3.08 Å", "O3": "2 P at 1.64 and 1.65 Å (123° apart) and 1 Ba at 2.94 Å", "O4 and O5": "1 P at 1.52 Å, 1 Li at 1.99 to 2.03 Å and 2 Ba at 2.69 to 2.95 Å", "O6 and O7": "1 P at 1.52 Å, 2 Li (1 at 1.95 to 1.99 and 1 at 2.35 to 2.58 Å) and 1 Ba at 2.73 to 2.77 Å"}, "shortest_distances_of_other_pairs_Å": {"Li–P": 2.68, "Li–Li": 3.08, "Li–Ba": 3.34}, "lowest_mixture_of_other_formulas": [{"formula": "Li4P2O7", "space_group": "P2_1/c", "share_of_atoms": 0.542, "formation_energy_eV_per_atom": -2.542, "structure_is_from": "the Materials Project"}, {"formula": "Ba2P2O7", "space_group": "Pnma", "share_of_atoms": 0.458, "formation_energy_eV_per_atom": -3.018, "structure_is_from": "the Materials Project"}], "energy_above_that_mixture_meV_per_atom": -6}, "measured": ["Measured at an unlisted temperature: a = 7.147 Å, b = 12.283 Å, c = 14.016 Å and β = 90.49° (Dridi et al., Acta Crystallographica C, 2002; COD 2012737). The relaxed volume is 3.1% smaller. In the measured cell, the relaxed fractional coordinates put every atom within 0.06 Å of its measured place.", "Measured: volume 12.82 Å³/atom (293 K, diffraction).", "Measured: volume 12.45 Å³/atom (diffraction)."], "structure": {"cell": {"a": 7.095, "b": 12.13, "c": 13.855, "beta": 90.73}, "sites": [["Li", "4e", 0, 0.232, 0.25], ["Li", "4e", 0, 0.7665, 0.25], ["Li", "8f", 0.036, 0.2332, 0.5095], ["Ba", "8f", 0.1833, 0.0268, 0.1206], ["P", "8f", 0.1788, 0.3948, 0.62], ["P", "8f", 0.2184, 0.3686, 0.1348], ["O", "8f", 0.0041, 0.3248, 0.6348], ["O", "8f", 0.0857, 0.274, 0.1118], ["O", "8f", 0.0895, 0.4806, 0.1219], ["O", "8f", 0.1224, 0.1138, 0.9362], ["O", "8f", 0.1732, 0.1107, 0.3002], ["O", "8f", 0.2173, 0.1352, 0.7603], ["O", "8f", 0.2387, 0.1258, 0.4789]], "relaxed_in": "r²SCAN", "before_relaxation": {"source": "a measured one from the Crystallography Open Database", "space_group": "C2/c", "cell": {"a": 7.147, "b": 12.283, "c": 14.016, "beta": 90.49}, "sites": [["Li", "4e", 0, 0.23, 0.25], ["Li", "4e", 0, 0.764, 0.25], ["Li", "8f", 0.0289, 0.2341, 0.5086], ["Ba", "8f", 0.1837, 0.0265, 0.1209], ["P", "8f", 0.1788, 0.3963, 0.6196], ["P", "8f", 0.2188, 0.3689, 0.1347], ["O", "8f", 0.0043, 0.3262, 0.6341], ["O", "8f", 0.0861, 0.2749, 0.1115], ["O", "8f", 0.0897, 0.4801, 0.123], ["O", "8f", 0.1226, 0.1132, 0.9353], ["O", "8f", 0.173, 0.1092, 0.3004], ["O", "8f", 0.2192, 0.135, 0.7597], ["O", "8f", 0.2388, 0.1239, 0.4789]]}}, "notes_on_the_results": {"notes": ["Through its 6 O, Li1 shares faces with 2 Ba, edges with 2 P, and corners with 4 Li (Li–O–Li 103 to 127°), 2 Ba and 2 P. Through its 4 O, Li2 shares corners with 4 Li (Li–O–Li 103 to 113°), 4 Ba and 4 P. Through its 5 O, Li3 shares edges with 1 Li, 2 Ba and 1 P, and corners with 2 Li (Li–O–Li 113 to 127°), 2 Ba and 3 P. Through its 9 O, Ba shares a face with 1 Li, edges with 2 Li, 2 Ba and 1 P, and corners with 5 Li and 8 P. Through its 4 O, P1 shares edges with 1 Li and 1 Ba, and corners with 3 Li, 3 Ba and 1 P (P–O–P 123°). Through its 4 O, P2 shares an edge with 1 Li, and corners with 3 Li, 5 Ba and 1 P (P–O–P 123°).", "The relaxed crystal is itself among the listed phases, one from the Materials Project, and the Materials Project or the COD lists a sample in its space group.", "No moments survive from a start with parallel spins.", "The band gap is indirect, from the zone-boundary point k = (0.5, 0.5, −0.5) to Γ. The least direct gap lies at Γ. Here k is in the reciprocal axes of the conventional cell."]}, "run_times": {"relaxation_and_ground_state": ["The learned potential PET-MAD, first guess at the structure, which DFT may not use (48 atoms): 21 s on 4 vCPUs (Intel Xeon).", "r²SCAN single point, 2 runs (48 atoms): 16 s (16 k-points, spin-polarised) and 22 s (75 k-points) on 16 vCPUs (AMD EPYC).", "r²SCAN relaxation (48 atoms, 16 k-points, 6 steps): 15 s on 16 vCPUs (AMD EPYC).", "r²SCAN single point with band energies, 2 runs (48 atoms, 16 k-points): 19 s (bands at 30 k-points) and 26 s (bands at 56 k-points) on 16 vCPUs (AMD EPYC).", "Together these used 28 vCPU-minutes."]}}